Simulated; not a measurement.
{"formula": "RhGaGe", "space_group": "Ima2", "property": "plasma frequency and Fermi velocity", "method": {"name": "r²SCAN", "program": "The DFT code and BoltzTraP2 26.3.1", "known_error": "In our tests on 28 metals, its plasma frequencies missed the measured ones by 13% in the median and were mostly too high, most of all in the magnets Fe and FeSn, at 1.7 and 2.6 times the measured."}, "notes": ["BoltzTraP2 interpolated the bands from 343 irreducible k-points. The sums over the Fermi surface are at 300 K, without spin–orbit coupling. The plasma frequency is Drude's, unscreened. All electrons are taken to have one mean free path λ, which isn't calculated. Correlations that make electrons heavier are left out."], "structure": {"cell": {"a": 5.453, "b": 5.849, "c": 5.887}, "sites": [["Rh", "4a", 0, 0, 0], ["Ga", "4b", 0.25, 0.1536, 0.3447], ["Ge", "4b", 0.25, 0.66, 0.159]], "relaxed_in": "r²SCAN", "starting_structure": "a calculated one from the Alexandria database"}, "values": {"plasma_frequency_eV": 5.98, "rms_fermi_velocity_1e5_m_per_s": 7.05, "resistivity_times_mean_free_path_1e-16_ohm_m2": 10.6, "lowest_plasma_frequency_eV": 5.03, "highest_plasma_frequency_eV": 6.43, "resistivity_times_mean_free_path_along_best_axis_1e-16_ohm_m2": 9.24, "resistivity_times_mean_free_path_along_worst_axis_1e-16_ohm_m2": 13.8}, "ground_state": {"method": "r²SCAN", "program": "dft", "energy_above_hull_meV_per_atom": 132, "magnetic_order": "none"}, "notes_on_the_results": {"notes": ["The plasma frequency is 6.43 eV along c, 6.37 along b and 5.03 along a, with a root mean square of 5.98. On their own k-mesh, these sums have 0.43 states per eV and atom at the Fermi level.", "The resistivity times λ is 9.24 × 10⁻¹⁶ Ω m² along c, 9.77 along b and 13.8 along a, with a harmonic mean of 10.6."]}, "run_times": {"this_property": ["r²SCAN single point with band energies, 2 runs (6 atoms, 500 k-points): 18 s (bands at 136 k-points) and 32 s (bands at 320 k-points) on 4 vCPUs (AMD EPYC).", "r²SCAN single point with band energies (6 atoms, 500 k-points, bands at 343 k-points): 12 s on 16 vCPUs (AMD EPYC).", "BoltzTraP2, band interpolation and Boltzmann transport, 2 runs (6 atoms, 4 bands): 9 s (343 irreducible k-points) and 11 s (136 irreducible k-points) on 4 vCPUs (AMD EPYC).", "Together these used 7.9 vCPU-minutes."]}}